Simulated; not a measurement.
{"formula": "TaFeRuGe", "space_group": "F-43m", "property": "orbital make-up of the electronic states", "method": {"name": "r²SCAN, with Löwdin's projections of the states", "program": "our DFT code", "known_error": "In our tests on 61 crystals, our DFT code and VASP agreed within 0.05 eV on a centre and 1 point on a share nine times in ten, but another choice of orbitals often changes a share by 10 to 60% of itself, and typically moves a centre by 0.1 eV, or by 0.3 for an early metal's d and 0.7 for a metal's p."}, "notes": ["Our DFT code projects the states on free atoms' orbitals, made orthogonal by Löwdin's method, and our own script averages over energy, so counts and shares are approximate.", "A shell's centre is the mean energy of the middle 80% of its filled states, over all its element's atoms, and its marks are the means around their 10% and 90% points. Its count includes its share of the bonds, so a formally empty shell has one too.", "Energies are from the Fermi level, and states are counted down to −12 eV, or −17 for Ta 5d, Ge 4s and Ge 4p. A shell may have gaps between its marks, so its centre is a mean and needn't be a level. Weight in a distant band can pull a mark far out, and the centre too.", "Densities of states are of both spins, and are converged to about 5%, except beside narrow peaks and in dips. Those at the Fermi level are averaged over about 0.1 eV, so beside a steep edge they take in its tail.", "The rest of the states lies in shells that aren't named, such as most elements' outer s, or in no orbital, as between the atoms. Most metals' empty p shells aren't projected on, so their neighbours' counts and shares take in part of that weight.", "These states are calculated without spin–orbit coupling, which would split Ta 5d.", "The remaining notes are on the crystal's structure and ground state.", "r²SCAN puts the magnetic metals Cr, Fe and Co too low in energy beside many of their compounds, so one that has been made can seem unstable, most of all where that element is among its competing phases.", "r²SCAN can give a metal moments that are too large, or that the real one lacks, and can choose the wrong order."], "caution": "The crystal's structure or ground state is in some doubt; see the notes after the results.", "values": {"filled_shells": {"Ta 5d": {"electrons_per_atom": 3.9, "centre_eV": -3.41, "lower_mark_eV": -6.5, "upper_mark_eV": -1.3}, "Fe 3d": {"electrons_per_atom": 6.9, "centre_eV": -2.13, "lower_mark_eV": -4.3, "upper_mark_eV": -0.6}, "Ru 4d": {"electrons_per_atom": 7.5, "centre_eV": -3.19, "lower_mark_eV": -5.6, "upper_mark_eV": -1.1}, "Ge 4s": {"electrons_per_atom": 1.3, "centre_eV": -10.35, "lower_mark_eV": -11.3, "upper_mark_eV": -5.7}, "Ge 4p": {"electrons_per_atom": 3.0, "centre_eV": -4.76, "lower_mark_eV": -6.8, "upper_mark_eV": -1.8}}, "states_at_the_fermi_level_per_eV_per_atom": 0.3, "mean_states_per_eV_per_atom_in_ranges_from_the_fermi_level": {"−1.5 to 0 eV": 0.74, "−0.3 to 0 eV": 0.47, "0 to 0.3 eV": 0.28, "0 to 1.5 eV": 0.44}, "shares_at_the_fermi_level_percent": {"Fe 3d": 38, "Ru 4d": 27, "Ta 5d": 16, "Ge 4p": 12, "Ge 4s": 1, "the rest": 6}, "states_at_the_fermi_level_per_eV_per_atom_of_its_element": {"Ta 5d": 0.19, "Fe 3d": 0.45, "Ru 4d": 0.32, "Ge 4s": 0.013, "Ge 4p": 0.14}}, "structure": {"cell": {"a": 6.077}, "sites": [["Ta", "4a", 0, 0, 0], ["Fe", "4c", 0.25, 0.25, 0.25], ["Ru", "4d", 0.75, 0.75, 0.75], ["Ge", "4b", 0.5, 0.5, 0.5]], "relaxed_in": "r²SCAN", "starting_structure": "a calculated one from the Open Quantum Materials Database"}, "ground_state": {"method": "r²SCAN", "program": "our DFT code", "energy_above_hull_meV_per_atom": 102, "magnetic_order": "antiferromagnetic"}, "notes_on_the_results": {"notes": ["Within 1.5 eV of the Fermi level the density of states, per eV and atom and averaged over about 0.1 eV, is highest (1.07) at −0.90 eV. Within 1.5 eV of the Fermi level it is lowest (0.17) at +0.85 eV.", "The remaining notes are on the crystal's structure and ground state.", "In its magnetic order, a distortion strains the crystal by up to 1.2%, which is averaged out in the structure that is given."]}, "run_times": {"this_property": ["Our DFT code, r²SCAN single point with density of states (8 atoms, 384 k-points, 2,475-point k-mesh for the density of states, spin-polarised): 91 s on 16 vCPUs (Intel Xeon)."]}}